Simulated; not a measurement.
{"formula": "Nd2(XeF2)5(AsF6)6", "space_group": "C2/m", "property": "refractive index and optical absorption", "method": {"name": "r²SCAN+rVV10 by independent particles, moved to HSE06's gap, without excitons, local fields, phonons or spin–orbit coupling", "program": "our DFT code", "known_error": "We have no test with 4f electrons held in the core, and in our tests on 54 other crystals with direct gaps over 1.2 eV, it missed the refractive index measured below the gap by 3% on average."}, "notes": ["The onsets rest on HSE06's gap, which is too narrow in such halides, and leave out excitons, which lower a real edge and so take back part of that error. In our tests on five, that gap lay from 1.5 eV under the measured edge of absorption to 0.3 above it.", "Coordinates of k are in the reciprocal axes of the conventional cell.", "The remaining notes are on the crystal's structure and ground state.", "Nd is calculated as trivalent, with its 4f electrons held in the core, so their moment and levels are left out. Its PAW file is pslibrary's, regenerated with an added f projector that was set by agreement with VASP.", "The gap in r²SCAN+rVV10 is usually too narrow, but the 4f levels that are left out, above all Pr's and Tb's, can really lie inside a wide gap, and make the real one narrower still.", "With spin–orbit coupling a gap in r²SCAN+rVV10 is usually too narrow, so it needn't be nearer the real one than the gap without.", "The ground state's values with spin–orbit coupling are our DFT code's without it, plus the changes that VASP finds in r²SCAN, since our DFT code can't add it with our PAW files that hold 4f electrons in the core."], "caution": "Some of these results are doubtful; see the notes after them.", "values": {"refractive_index_at_long_wavelengths": 1.5, "electronic_permittivity": 2.25, "refractive_index_at_589_nm": 1.51, "refractive_index_at_589_nm_by_polarisation": {"along b": 1.43, "at 52° from c": 1.49, "at 38° from a": 1.61}, "birefringence_at_long_wavelengths": 0.167, "birefringence_at_589_nm": 0.18, "abbe_number": 52, "onset_of_direct_absorption_at_1_per_μm_eV": 5.42, "onset_above_band_gap_eV": 0.59, "onset_of_direct_absorption_at_10_per_μm_eV": 7.01, "direct_absorption_at_589_nm_per_μm": 0, "efficiency_of_an_ideal_solar_cell_0.5_μm_thick_by_direct_absorption_percent": 0.0}, "structure": {"cell": {"a": 34.478, "b": 5.804, "c": 9.942, "beta": 103.99}, "sites": [["Nd", "4i", 0.1179, 0, 0.3013], ["As", "4i", 0.3223, 0, 0.4415], ["As", "4i", 0.3679, 0, 0.9723], ["As", "4i", 0.4657, 0, 0.6741], ["Xe", "2a", 0, 0, 0], ["Xe", "4i", 0.0922, 0, 0.7049], ["Xe", "4i", 0.2247, 0, 0.1286], ["F", "4i", 0.0533, 0, 0.1377], ["F", "4i", 0.0717, 0, 0.8715], ["F", "4i", 0.1173, 0, 0.5346], ["F", "4i", 0.1771, 0, 0.2248], ["F", "4i", 0.2685, 0, 0.035], ["F", "4i", 0.2765, 0, 0.4795], ["F", "4i", 0.3246, 0, 0.8427], ["F", "4i", 0.3703, 0, 0.4199], ["F", "4i", 0.4132, 0, 0.0903], ["F", "4i", 0.4593, 0, 0.4984], ["F", "4i", 0.4662, 0, 0.8481], ["F", "8j", 0.0002, 0.282, 0.698], ["F", "8j", 0.0738, 0.2897, 0.3506], ["F", "8j", 0.1125, 0.2902, 0.126], ["F", "8j", 0.1498, 0.2831, 0.9417], ["F", "8j", 0.1619, 0.2905, 0.4221], ["F", "8j", 0.1914, 0.2831, 0.6775]], "relaxed_in": "r²SCAN+rVV10", "starting_structure": "a measured one from the Crystallography Open Database"}, "ground_state": {"method": "r²SCAN+rVV10", "program": "our DFT code", "energy_above_hull_meV_per_atom": 0, "magnetic_order_without_4f_moments": "none"}, "notes_on_the_results": {"notes": ["Every transition is moved up by 1.28 eV, which makes the least direct gap 4.83 eV, as in HSE06. That is also its band gap.", "The transition across r²SCAN+rVV10's least direct gap, at the zone-boundary point k = (1, 0, −0.5), is forbidden or nearly so: its Kane energy 2|p|²/m is under 0.01 eV. The first transition at that point whose mean Kane energy is 1 eV or more lies 2.33 eV higher.", "Direct absorption that is under 1 per μm, but can still matter in a thick piece, begins at the least direct gap of 4.83 eV.", "Some polarisation reaches 1 per μm at 5.11 eV, and each has done so by 6.02 eV. But they don't all reach it at once until 6.53 eV.", "Up to 12 eV, the mean ε₂, smoothed by 0.1 eV, has peaks of 0.16 at 5.9 eV, 3.3 at 7.5 eV and 1.2 at 9.3 eV.", "Local fields would lower the index and the absorption most for light polarised perpendicular to its chains. If p, d or f levels of Xe form a band edge, spin–orbit coupling mixes them, which can brighten a weak or forbidden transition, though not one that parity forbids, and can shrink the spread between polarisations. The 4f electrons of Nd are held in the core, so every transition from or to them is missing, and the real crystal can absorb light below these onsets.", "Spin–orbit coupling, which is left out, narrows the least direct gap by an estimated 0.14 eV, and may move the onsets by as much.", "The remaining notes are on the crystal's structure and ground state.", "The ground state's band edges weren't searched for again with spin–orbit coupling, so its gap with that may be too wide."]}, "run_times": {"this_property": ["Our DFT code, HSE06 single point with band energies (59 atoms, 6 k-points, bands at 4 k-points): 6.1 min on 32 vCPUs (AMD EPYC).", "Our DFT code, r²SCAN+rVV10 single point with independent-particle optics (59 atoms, 25 k-points, 442 bands, k·p interpolation between the k-points): 78 s on 16 vCPUs (AMD EPYC).", "Our DFT code, r²SCAN+rVV10 single point with independent-particle optics (59 atoms, 25 k-points, 1 k-point for the optics, 118 empty bands): 78 s on 16 vCPUs (AMD EPYC).", "Together these used 4.0 vCPU-hours."]}}